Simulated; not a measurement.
{"formula": "BaPd8P2", "space_group": "C2/m", "property": "electric field gradients and quadrupole couplings", "method": {"name": "r²SCAN", "program": "dft", "known_error": "In our tests on 74 crystals, 83 quadrupole couplings of various elements lay typically 10% from the measured ones, and within 25% four times in five, though small ones can be far off."}, "notes": ["The gradients are for atoms at rest. Vzz is the tensor's principal value of largest size. A coupling is the size of eQVzz/h, for the isotope's tabulated quadrupole moment Q (Stone, IAEA, INDC(NDS)-0833, 2021). A site's number counts its element's sites in the structure's order."], "caution": "Some of these results are doubtful; see the notes after them.", "structure": {"cell": {"a": 11.935, "b": 4.074, "c": 9.631, "beta": 128.22}, "sites": [["Ba", "2a", 0, 0, 0], ["Pd", "4i", 0.032, 0, 0.3818], ["Pd", "4i", 0.2475, 0, 0.9022], ["Pd", "4i", 0.3243, 0, 0.6466], ["Pd", "4i", 0.3382, 0, 0.3615], ["P", "4i", 0.4284, 0, 0.2135]], "relaxed_in": "r²SCAN", "starting_structure": "a guess, made by putting other elements into another crystal's structure, and relaxing or resizing it with learned potentials"}, "values": {"sites": {"Ba": {"Vzz_1e21_V_per_m2": 6.09, "asymmetry": 0.64, "Vzz_axis": "along b", "isotope": "137Ba", "quadrupole_coupling_size_MHz": 34.7, "highest_NQR_line_MHz": 18.5}, "Pd1": {"Vzz_1e21_V_per_m2": null}, "Pd2": {"Vzz_1e21_V_per_m2": null}, "Pd3": {"Vzz_1e21_V_per_m2": null}, "Pd4": {"Vzz_1e21_V_per_m2": null}, "P": {"Vzz_1e21_V_per_m2": -2.84, "asymmetry": 0.9}}}, "ground_state": {"method": "r²SCAN", "program": "dft", "energy_above_hull_meV_per_atom": 0, "magnetic_order": "none"}, "notes_on_the_results": {"notes": ["In 10²¹ V/m², Vzz comes out as −3.09 (asymmetry 0.21) at Pd1, −5.13 (asymmetry 0.93) at Pd2, +4.01 (asymmetry 0.47) at Pd3 and +4.51 (asymmetry 0.59) at Pd4. That isn't given as a value, since it's what is left of large parts that cancel, on which our codes have disagreed.", "At P, a coarser mesh of k-points may change the gradient by up to a quarter, or by 0.04 × 10²¹ V/m² where it is small.", "Where the asymmetry is near 1, Vzz's sign and axis say little."]}, "run_times": {"this_property": ["r²SCAN single point with electric field gradients, 2 runs (11 atoms): 17 s (480 k-points) and 29 s (1,120 k-points) on 16 vCPUs (AMD EPYC)."]}}